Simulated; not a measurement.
{"material": "amorphous SiO₂/largely crystalline HfO₂ with an oxide layer of 75% Eu and 25% Pr", "family": "dipole layers between amorphous silica and largely crystalline hafnia", "design": {"dopant": "Eu", "codopant": "Pr", "share": 25}, "added_cations_1e14_per_cm2": {"Eu": 5.44, "Pr": 1.81}, "method": "Learned potentials made this structure. NEP89 quenched the two films, and PET-MAD relaxed them, and then, with every mass set to 25 u, melted the middle of the stack at 5000 K, held it at 3200 K for 4.5 ps, cooled it to 1400 K in 9 ps and then to 100 K, and relaxed it. r²SCAN in VASP at 420 eV (PAW, Γ point, dipole correction) then relaxed it for up to 12 steps, towards 0.12 eV/Å. Atoms tagged 0 stayed where the potentials put them, and those tagged 2 moved as one body. A threshold shift is the vacuum step of a blank, which is the same stack with a layer of HfO₂, less this stack's. The learned potential is poor for open 4f shells, so it melted Y in place of Eu, and only the DFT relaxation tells the two apart. There Eu is trivalent, with its 4f electrons held in the core, so their levels are left out of the gap. The learned potential is poor for open 4f shells, so it melted La in place of Pr, and only the DFT relaxation tells the two apart. There Pr is trivalent, with its 4f electrons held in the core, so their levels are left out of the gap. Our DFT code has no PAW file of Eu, Gd or Yb with 4f in the core, so VASP calculated these cells. The undoped ones are our DFT code's.", "check_against_measurements": "This method missed its check: for six elements, differences between mean shifts were 0.32 V off, where 0.25 was allowed and predicting no change gives 0.44. That supports a large change's direction, and not its size. The other quantities are unchecked. No measured shift was compared for Eu. No measured shift was compared for Pr.", "limits": "There is no silicon channel, gate metal or fixed charge, and the layer was put at the interface by hand. The potentials have no explicit long-range electrostatics. PET-MAD's energies favour large dipoles more than r²SCAN's do, so it probably exaggerates differences between layers. The slab's free faces can set its gap. The melt's height is fixed by an assumed volume for each oxide, which the added thickness mostly repeats.", "note": "This is one small glass. Its step scatters from glass to glass by 0.6 to 1.2 V, depending on the layer, so only the mean of many is a prediction. A state's shares are of its weight inside VASP's PAW spheres, and another division would give other shares.", "caution": "Some of these results are doubtful; see the notes after them.", "zero_of_the_shifts": "The blank only adds HfO₂ to HfO₂, which should shift nothing, yet its vacuum step lies 0.26 ± 0.05 V from that of the stack with no layer, for an unknown cause. So the zero of these shifts is unsure by about that much, and those from the blank were mostly more negative than the measured ones.", "threshold_shift_of_all_cells_V": {"mean": -0.383, "standard_error": 0.066, "cells": 128, "mean_from_the_stack_with_no_layer": -0.118}, "r2SCAN": {"vacuum_step_hafnia_less_silica_eV": -0.505, "slab_gap_eV": 4.277, "highest_filled_state_shares": {"Si": 0.0, "O": 0.89, "Hf": 0.04, "Eu": 0.06, "Pr": 0.02}, "lowest_empty_state_shares": {"Si": 0.0, "O": 0.14, "Hf": 0.84, "Eu": 0.02, "Pr": 0.0}, "threshold_shift_V": -1.111, "largest_force_left_eV_per_angstrom": 0.395, "dopants": {"Eu": {"effective_coordination_number": 5.99, "oxygen_bond_angstrom": 2.351, "share_of_its_oxygens_on_Si": 0.21, "share_of_its_oxygens_on_Hf": 0.86}, "Pr": {"effective_coordination_number": 6.6, "oxygen_bond_angstrom": 2.459, "share_of_its_oxygens_on_Si": 0.4, "share_of_its_oxygens_on_Hf": 0.67}}, "Si_O_Si_bridges": 44, "oxygens_on_one_Si": 8, "O_O_bonds": 0}, "structure_from_the_learned_potentials": {"cell_angstrom": [10.5, 10.5, 29.0], "elements": "Si O Si O O O O O O Si O O O O Si Si O Si O Si O O O O Si O Si Si O O Si O O Si Si Si O O O Si O Si O O O Si Si Si Si O O O O O O O O O O O Si Si O O Si O O Si O O O O Hf O O O O O O O O O O O Hf Hf Hf O Hf O O O O O Hf Hf O O Hf O Hf O O O Hf O O O O Hf Hf O O Hf O O O O Hf Hf O O Hf Hf O O Hf O O Hf O O O Hf Hf O O O Hf O Hf O Hf O O O O Eu Eu O O Pr O O Eu Eu O O Pr O Eu Eu O O", "tags": "11101010110010101110000110000110000010011010110111100110111000100001110011112122211211121222111221212222121122212221211121121112211112211221222211111111111111111111", "positions_angstrom": [[7.779, 9.575, 11.482], [10.474, 0.988, 10.443], [4.446, 7.238, 13.234], [9.895, 1.526, 6.201], [7.532, 5.144, 12.456], [2.95, 8.216, 5.479], [5.168, 0.037, 14.181], [3.954, 6.67, 8.904], [9.624, 3.57, 12.438], [0.039, 0.343, 11.958], [7.539, 0.433, 5.433], [5.524, 9.154, 5.404], [1.39, 9.916, 12.009], [8.316, 4.594, 7.845], [2.329, 8.658, 11.629], [4.426, 3.384, 8.727], [4.124, 1.031, 11.844], [7.216, 4.67, 9.03], [2.082, 2.329, 10.497], [0.412, 2.685, 6.744], [1.203, 8.597, 7.39], [1.874, 0.763, 8.369], [1.94, 2.366, 6.328], [6.918, 6.142, 9.699], [6.317, 7.178, 10.768], [10.326, 4.081, 6.179], [7.068, 9.426, 5.874], [8.041, 10.284, 8.474], [0.317, 2.795, 8.373], [5.548, 8.36, 9.968], [3.431, 2.46, 11.401], [9.375, 7.399, 7.425], [2.1, 6.208, 6.974], [9.219, 7.242, 5.807], [4.06, 9.236, 6.134], [2.875, 1.327, 7.179], [9.766, 5.764, 11.059], [3.12, 4.274, 8.399], [8.546, 5.795, 5.482], [8.714, 4.553, 11.535], [6.55, 10.303, 12.135], [1.636, 7.568, 6.201], [7.534, 7.945, 11.61], [5.764, 4.244, 8.374], [7.975, 3.872, 10.236], [5.448, 0.79, 12.799], [8.265, 1.59, 6.31], [4.158, 8.261, 9.153], [0.457, 6.691, 10.504], [4.502, 3.118, 10.332], [7.736, 10.081, 9.981], [0.289, 7.352, 5.274], [3.415, 0.221, 6.135], [3.54, 8.477, 12.695], [2.959, 8.81, 10.116], [9.588, 9.929, 8.138], [5.333, 6.652, 11.949], [2.663, 0.461, 18.131], [9.227, 9.838, 12.126], [7.849, 1.303, 7.888], [10.303, 8.498, 8.188], [2.657, 5.803, 8.448], [1.427, 5.89, 9.493], [7.112, 9.356, 7.506], [8.732, 4.411, 6.301], [4.313, 8.902, 7.685], [8.168, 8.371, 5.273], [1.029, 1.725, 9.424], [8.066, 1.735, 15.215], [10.397, 8.008, 9.726], [4.19, 2.051, 7.824], [7.878, 3.098, 5.808], [4.65, 10.112, 18.461], [0.673, 3.059, 15.315], [0.878, 5.916, 20.014], [3.55, 6.016, 13.707], [0.794, 4.365, 23.726], [0.638, 3.046, 19.262], [4.296, 4.365, 23.726], [0.795, 9.614, 23.727], [9.547, 1.956, 21.717], [4.638, 2.091, 15.701], [5.54, 3.839, 18.751], [7.796, 9.613, 23.726], [6.104, 8.123, 16.436], [4.305, 4.618, 17.335], [5.817, 7.241, 19.605], [4.297, 9.613, 23.726], [2.577, 7.071, 19.608], [6.046, 9.931, 21.907], [6.044, 1.958, 21.717], [9.547, 9.93, 21.906], [2.888, 3.116, 18.004], [5.584, 7.508, 14.401], [9.499, 1.819, 19.507], [2.545, 8.463, 23.297], [4.292, 7.173, 23.664], [9.591, 5.654, 17.827], [9.547, 3.214, 23.299], [1.006, 5.915, 15.817], [4.296, 5.798, 22.196], [7.798, 4.364, 23.727], [7.798, 7.172, 23.667], [4.297, 1.924, 23.673], [9.775, 6.767, 16.035], [2.546, 4.683, 21.908], [2.796, 5.927, 17.966], [9.694, 0.666, 17.918], [9.547, 4.678, 21.904], [6.046, 3.213, 23.3], [9.547, 8.463, 23.298], [7.79, 0.832, 20.147], [0.796, 7.172, 23.671], [4.298, 0.551, 22.201], [2.54, 7.209, 21.713], [4.297, 5.996, 20.165], [0.797, 1.923, 23.672], [0.819, 0.62, 20.029], [9.412, 3.021, 14.365], [6.183, 0.848, 15.715], [2.548, 1.961, 21.718], [4.374, 1.098, 20.003], [0.76, 9.974, 17.95], [2.546, 3.215, 23.301], [6.368, 8.805, 18.443], [9.465, 7.847, 14.36], [2.369, 1.918, 19.577], [6.047, 4.681, 21.908], [6.047, 7.206, 21.715], [6.307, 2.165, 19.518], [7.629, 6.284, 19.794], [8.081, 3.129, 18.914], [6.039, 1.053, 17.876], [7.797, 0.548, 22.199], [0.796, 5.8, 22.197], [1.142, 0.007, 16.048], [5.492, 6.444, 17.747], [7.796, 1.922, 23.669], [0.798, 0.551, 22.2], [4.06, 8.537, 19.572], [7.798, 5.798, 22.197], [9.549, 7.206, 21.715], [6.046, 8.464, 23.297], [2.547, 9.935, 21.909], [10.03, 8.418, 17.21], [7.66, 6.812, 16.19], [1.402, 7.287, 11.703], [7.416, 4.957, 17.709], [1.072, 4.626, 17.745], [5.936, 4.506, 16.114], [7.313, 9.574, 15.797], [9.526, 10.125, 15.113], [3.169, 4.151, 15.656], [3.127, 3.342, 12.723], [1.814, 4.811, 14.16], [7.699, 6.725, 13.833], [4.667, 9.603, 16.567], [1.148, 8.44, 19.234], [5.153, 3.971, 14.044], [6.142, 2.204, 13.127], [9.713, 7.214, 19.397], [2.56, 1.818, 16.055], [10.39, 1.195, 13.32], [8.984, 4.91, 14.925]]}, "structure_after_r2SCAN": {"cell_angstrom": [10.5, 10.5, 29.0], "elements": "Si O Si O O O O O O Si O O O O Si Si O Si O Si O O O O Si O Si Si O O Si O O Si Si Si O O O Si O Si O O O Si Si Si Si O O O O O O O O O O O Si Si O O Si O O Si O O O O Hf O O O O O O O O O O O Hf Hf Hf O Hf O O O O O Hf Hf O O Hf O Hf O O O Hf O O O O Hf Hf O O Hf O O O O Hf Hf O O Hf Hf O O Hf O O Hf O O O Hf Hf O O O Hf O Hf O Hf O O O O Eu Eu O O Pr O O Eu Eu O O Pr O Eu Eu O O", "tags": "11101010110010101110000110000110000010011010110111100110111000100001110011112122211211121222111221212222121122212221211121121112211112211221222211111111111111111111", "positions_angstrom": [[7.764, 9.642, 11.471], [10.484, 0.984, 10.406], [4.603, 7.259, 13.087], [9.895, 1.526, 6.201], [7.59, 4.944, 12.476], [2.95, 8.216, 5.479], [4.813, 0.496, 14.116], [3.954, 6.67, 8.904], [9.827, 3.581, 12.294], [0.072, 0.366, 11.92], [7.539, 0.433, 5.433], [5.524, 9.154, 5.404], [1.358, 9.849, 11.946], [8.316, 4.594, 7.845], [2.338, 8.614, 11.604], [4.426, 3.384, 8.727], [4.192, 0.826, 11.53], [7.222, 4.656, 9.01], [2.106, 2.32, 10.455], [0.412, 2.685, 6.744], [1.203, 8.597, 7.39], [1.874, 0.763, 8.369], [1.94, 2.366, 6.328], [6.99, 6.163, 9.59], [6.484, 7.283, 10.601], [10.326, 4.081, 6.179], [7.068, 9.426, 5.874], [8.041, 10.284, 8.474], [0.317, 2.795, 8.373], [5.609, 8.411, 9.855], [3.493, 2.284, 11.295], [9.375, 7.399, 7.425], [2.1, 6.208, 6.974], [9.219, 7.242, 5.807], [4.06, 9.236, 6.134], [2.875, 1.327, 7.179], [9.724, 5.785, 11.022], [3.12, 4.274, 8.399], [8.546, 5.795, 5.482], [8.775, 4.49, 11.481], [6.421, 9.965, 12.271], [1.636, 7.568, 6.201], [7.775, 8.0, 11.328], [5.764, 4.244, 8.374], [7.98, 3.846, 10.202], [5.421, 0.718, 12.637], [8.265, 1.59, 6.31], [4.172, 8.258, 9.141], [0.445, 6.684, 10.487], [4.527, 3.113, 10.325], [7.673, 10.281, 10.006], [0.289, 7.352, 5.274], [3.415, 0.221, 6.135], [3.579, 8.445, 12.635], [2.964, 8.782, 10.095], [9.588, 9.929, 8.138], [5.633, 6.783, 11.872], [3.113, 0.481, 17.777], [9.154, 10.05, 12.164], [7.849, 1.303, 7.888], [10.303, 8.498, 8.188], [2.657, 5.803, 8.448], [1.411, 5.87, 9.48], [7.112, 9.356, 7.506], [8.732, 4.411, 6.301], [4.313, 8.902, 7.685], [8.168, 8.371, 5.273], [1.029, 1.723, 9.404], [8.3, 1.821, 15.06], [10.421, 8.022, 9.725], [4.19, 2.051, 7.824], [7.878, 3.098, 5.808], [5.029, 10.157, 18.232], [0.912, 3.116, 15.114], [1.296, 6.006, 19.656], [3.83, 5.879, 13.248], [1.21, 4.447, 23.301], [1.056, 3.068, 18.835], [4.712, 4.447, 23.302], [1.212, 9.696, 23.302], [9.964, 2.038, 21.292], [5.278, 2.554, 15.634], [6.027, 3.848, 18.155], [8.212, 9.695, 23.301], [6.388, 8.21, 16.183], [4.728, 4.567, 16.766], [6.222, 7.224, 19.206], [4.713, 9.696, 23.302], [2.996, 7.004, 19.153], [6.463, 10.013, 21.482], [6.46, 2.04, 21.292], [9.963, 10.013, 21.481], [3.358, 3.086, 17.578], [5.633, 7.612, 14.292], [9.929, 1.848, 19.081], [2.961, 8.545, 22.872], [4.709, 7.256, 23.239], [10.058, 5.762, 17.406], [9.963, 3.296, 22.874], [1.371, 6.075, 15.272], [4.712, 5.881, 21.772], [8.214, 4.446, 23.302], [8.214, 7.254, 23.242], [4.714, 2.006, 23.249], [10.178, 6.907, 15.673], [2.962, 4.765, 21.483], [3.246, 5.854, 17.514], [10.099, 0.69, 17.483], [9.963, 4.76, 21.479], [6.462, 3.296, 22.875], [9.963, 8.545, 22.873], [8.213, 0.898, 19.735], [1.212, 7.254, 23.246], [4.714, 0.634, 21.776], [2.956, 7.291, 21.288], [4.716, 5.993, 19.758], [1.213, 2.005, 23.248], [1.226, 0.656, 19.599], [9.652, 3.04, 14.223], [6.436, 0.938, 15.529], [2.964, 2.043, 21.294], [4.797, 1.174, 19.633], [1.245, 10.051, 17.56], [2.962, 3.298, 22.876], [6.751, 8.856, 18.123], [9.687, 7.911, 14.014], [2.78, 1.994, 19.14], [6.464, 4.763, 21.484], [6.463, 7.289, 21.29], [6.764, 2.264, 19.122], [8.024, 6.288, 19.403], [8.523, 3.156, 18.488], [6.477, 1.058, 17.569], [8.214, 0.631, 21.774], [1.212, 5.883, 21.772], [1.562, 0.029, 15.672], [5.871, 6.484, 17.357], [8.212, 2.004, 23.244], [1.214, 0.633, 21.775], [4.456, 8.512, 19.177], [8.214, 5.88, 21.772], [9.966, 7.288, 21.29], [6.462, 8.546, 22.872], [2.963, 10.017, 21.485], [10.402, 8.56, 16.78], [8.055, 7.058, 15.968], [1.43, 7.222, 11.685], [7.86, 5.001, 17.158], [1.501, 4.524, 17.105], [6.275, 4.934, 15.405], [7.477, 9.662, 15.275], [9.751, 10.174, 15.01], [3.38, 4.148, 15.232], [3.291, 2.996, 12.722], [1.99, 4.799, 13.668], [7.814, 6.742, 13.722], [5.054, 9.776, 16.308], [1.669, 8.424, 18.662], [5.468, 3.983, 13.54], [6.34, 2.029, 12.715], [10.112, 7.318, 18.992], [3.097, 1.723, 15.395], [10.595, 1.26, 13.256], [9.24, 4.953, 14.812]]}, "notes_on_the_results": {"known_limit": "Where our DFT code holds a lanthanide's 4f shell in the core, it uses pslibrary's PAW files with an added f projector. That projector was set by agreement with VASP, so a repeat in VASP isn't wholly independent. "}, "run_times": ["melt and quench of 2 cells with the learned potential PET-MAD, 64 runs (164 atoms): 2,054 to 5,279 s each on 4 vCPUs (AMD EPYC, Intel Xeon).", "r²SCAN relaxation in VASP, 128 runs (164 atoms): 1,186 to 5,922 s each on 16 vCPUs (AMD EPYC, Intel Xeon).", "HSE06 single point in VASP, 4 runs (164 atoms): 1,214 to 2,394 s each on 16 vCPUs (AMD EPYC)."]}